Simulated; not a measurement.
{"formula": "In(OH)3", "space_group": "R-3", "property": "band gap", "method": {"name": "HSE06, without phonons or spin–orbit coupling, but for the values that name the coupling", "program": "dft", "known_error": "In our tests on crystals other than halides to which it gave 4 to 6 eV, HSE06 missed 14 measured band gaps by 0.4 eV on average, nearly always too narrow, and 28 edges of absorption by as much, either way."}, "notes": ["Coordinates of k are in the reciprocal axes of the conventional cell."], "values": {"band_gap_eV": 4.63, "gap_type": "indirect", "valence_top_at": "zone-boundary point k = (0, 1, 0.5)", "conduction_bottom_at": "Γ", "least_direct_gap_eV": 4.76, "least_direct_gap_at": "Γ", "band_gap_with_spin_orbit_eV": 4.63}, "measured": ["Measured on In(OH)3 (Im-3): band gap 5.15 eV.", "Measured on In(OH)3 (cubic, Im-3): band gap 4.99 eV (powder, UV-vis diffuse reflectance).", "Measured on In(OH)3 (Im-3): band gap 5.17 eV."], "structure": {"cell": {"a": 11.324, "c": 6.859}, "sites": [["In", "3a", 0, 0, 0], ["In", "9e", 0.5, 0, 0], ["O", "18f", 0.0074, 0.1629, 0.1759], ["O", "18f", 0.0528, 0.2732, 0.6037], ["H", "18f", 0.0235, 0.5992, 0.6505], ["H", "18f", 0.0734, 0.8807, 0.7382]], "relaxed_in": "r²SCAN", "starting_structure": "a calculated one from the Materials Project"}, "ground_state": {"method": "r²SCAN", "program": "dft", "energy_above_hull_meV_per_atom": 0, "band_gap_eV": 3.57, "magnetic_order": "none"}, "notes_on_the_results": {"notes": ["Spin–orbit coupling doesn't change the gap in r²SCAN on this structure, and so is taken not to change HSE06's."]}, "run_times": {"this_property": ["HSE06 single point with band energies (28 atoms, 3×3×3 k-mesh, bands at 3 k-points): 14 s on 16 vCPUs (AMD EPYC).", "r²SCAN+SOC single point with band energies (28 atoms, 32 k-points, with a search for the band edges over many further k-points): 10 s on 16 vCPUs (AMD EPYC).", "Together these used 6.4 vCPU-minutes.", "Of these, the runs added for a study of the band edges with spin–orbit coupling (methods run: r²SCAN+SOC) used 2.7 vCPU-minutes.", "A calculation may also rest on runs that weren't added for it."]}}